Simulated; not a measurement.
{"formula": "HgZnSe2", "space_group": "Cm", "property": "effective masses", "method": {"name": "r²SCAN+rVV10 without spin–orbit coupling or phonons, as the bare bands' conductivity masses, averaged over each edge's carriers at 300 K", "program": "The DFT code and BoltzTraP2 26.3.1"}, "notes": ["A carrier's mass is the harmonic mean over directions.", "The distance to the next band is the least at one k-point, among the states within 0.1 eV of the edge.", "Spin–orbit coupling on its heavy atoms can change the masses markedly."], "caution": "Some of these results are doubtful; see the notes after them.", "values": {"electron_mass_mₑ": 0.056, "electron_masses_by_direction_mₑ": {"along b": 0.051, "at 10° from [10−1]": 0.055, "at 25° from [101]": 0.062}, "electron_density_of_states_mass_mₑ": 0.05, "effective_density_of_conduction_states_at_300_K_per_cm3": 2.8e+17, "conduction_bottom_at": "Γ", "distance_to_the_next_conduction_band_eV": 1.42, "hole_mass_mₑ": 0.45, "hole_masses_by_direction_mₑ": {"along b": 0.2, "at 23° from the normal to the ab plane": 0.76, "at 3° from [10−1]": 2.3}, "hole_density_of_states_mass_mₑ": 0.73, "effective_density_of_valence_states_at_300_K_per_cm3": 1.6e+19, "valence_top_at": "Γ", "distance_to_the_next_valence_band_eV": 0.02}, "structure": {"cell": {"a": 13.765, "b": 4.132, "c": 7.256, "beta": 99.46}, "sites": [["Hg", "2a", 0, 0, 0], ["Hg", "2a", 0.2434, 0, 0.7274], ["Zn", "2a", 0.4919, 0, 0.4795], ["Zn", "2a", 0.7481, 0, 0.2386], ["Se", "2a", 0.1958, 0, 0.0671], ["Se", "2a", 0.4384, 0, 0.7828], ["Se", "2a", 0.6714, 0, 0.5196], ["Se", "2a", 0.9282, 0, 0.3168]], "relaxed_in": "r²SCAN+rVV10", "starting_structure": "a calculated one from the Alexandria database"}, "ground_state": {"method": "r²SCAN+rVV10", "program": "dft", "energy_above_hull_meV_per_atom": 23, "magnetic_order": "none"}, "notes_on_the_results": {"notes": ["The gap of these bands, 0.36 eV, is well under HSE06's with spin–orbit coupling, 0.81, so a light band's mass is probably too light.", "A check of the slopes at some points suggests that the interpolation makes the holes about 12% too heavy.", "The remaining notes are on the crystal's structure and ground state.", "Another structure of this formula, one from Alexandria in space group I-42d, lies 6 meV per atom below the crystal.", "In r²SCAN+rVV10, a gap as narrow as this crystal's is often half the real one, or less."], "on_the_method": {"known_error": "These bands' gap is far from HSE06's, which our tests don't cover, and a light band's mass can then be off by a factor of two or more."}}, "run_times": {"this_property": ["r²SCAN+rVV10 single point with band energies, 5 runs (8 atoms, 120 k-points): from 13 s (bands at 80 k-points) to 20 s (bands at 320 k-points) on 16 vCPUs (AMD EPYC), summing to 84 s.", "BoltzTraP2, band interpolation and Boltzmann transport (8 atoms, 4 bands, 602 irreducible k-points): 7 s on 4 vCPUs (AMD EPYC).", "Together these used 23 vCPU-minutes."]}}